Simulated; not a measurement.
{"formula": "Cu2Sb", "space_group": "P4/nmm", "property": "relaxed structure and ground state", "method": {"name": "revPBE+D3", "program": "dft", "in_general": "The crystal is relaxed with density functional theory in a plane-wave PAW code, using revPBE+D3, with spin. That is revPBE, a GGA functional, with the D3(BJ) correction for dispersion forces. DFT starts from a learned potential's guess (PET-MAD or PET-OMat) where that lies near the starting structure, and from the starting structure too where the guess goes far. A few collinear magnetic orders are tried wherever a moment survives, and the relaxation keeps the starting symmetry unless such an order lowers it. All this is at 0 K, for perfectly ordered crystals, without zero-point energy, spin–orbit coupling or a Hubbard U."}, "structure": {"origin_choice": 2, "cell": {"a": 3.897, "c": 6.037}, "sites": [["Cu", "2a", 0.75, 0.25, 0], ["Cu", "2c", 0.25, 0.25, 0.2684], ["Sb", "2c", 0.25, 0.25, 0.694]], "relaxed_in": "revPBE+D3", "starting_structure": "a measured one from the Crystallography Open Database", "before_relaxation": {"space_group": "P4/nmm", "origin_choice": 2, "cell": {"a": 4.001, "c": 6.104}, "sites": [["Cu", "2a", 0.75, 0.25, 0], ["Cu", "2c", 0.25, 0.25, 0.27], ["Sb", "2c", 0.25, 0.25, 0.7]]}}, "values": {"volume_Å3_per_atom": 15.28, "density_g_per_cm3": 9.02, "formation_energy_eV_per_atom": 0.016, "band_gap_eV": 0.0, "magnetic_order": "none"}, "measured": ["Measured at an unlisted temperature: a = 4.001 Å and c = 6.104 Å (Zeitschrift für Kristallographie 171, 23, 1985; COD 9008317). The relaxed volume is 6.2% smaller. In the measured cell, the relaxed fractional coordinates put every atom within 0.04 Å of its measured place."], "notes_on_the_results": {"notes": ["Relaxed Cu₂Sb: space group P4/nmm, 6 atoms in the primitive cell, 15.28 Å³ per atom, 9.02 g/cm³", "Neighbours: Cu1 has 8 Cu (4 at 2.53 and 4 at 2.76 Å) and 4 Sb at 2.69 Å [cuboctahedron]. Cu2 has 4 Cu at 2.53 Å and 5 Sb (1 at 2.57 and 4 at 2.76 Å). Sb has 9 Cu (1 at 2.57, 4 at 2.69 and 4 at 2.76 Å). The shortest Sb–Sb distance is 3.62 Å.", "Formation energy: 0.016 eV per atom, from fcc Cu (space group Fm-3m) and rhombohedral Sb (space group R-3m).", "Magnetism: no moments. No lower state came from starting with parallel spins.", "Band gap (revPBE+D3): none, so it is a metal. The density of states at the Fermi level, averaged over about 0.1 eV, is 0.27 per eV per atom."]}, "run_times": {"this_calculation": ["revPBE+D3 single point, 5 runs (6 atoms): from 5 s (96 k-points, spin-polarised) to 7 s (968 k-points) on 4 vCPUs (AMD EPYC), summing to 29 s.", "revPBE+D3 relaxation (6 atoms, 384 k-points, 6 steps): 8 s on 4 vCPUs (AMD EPYC).", "revPBE+D3 single point with band energies (6 atoms, 490 k-points, bands at 233 k-points): 8 s on 4 vCPUs (AMD EPYC).", "s-dftd3, D3 dispersion energies at several volumes (6 atoms): 1 s on 4 vCPUs (AMD EPYC).", "Together these used 3.1 vCPU-minutes."]}}